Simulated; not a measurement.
{"material": "amorphous SiO₂/largely crystalline HfO₂ with an oxide layer of 50% Dy and 50% Sm", "family": "dipole layers between amorphous silica and largely crystalline hafnia", "design": {"dopant": "Dy", "codopant": "Sm", "share": 50}, "added_cations_1e14_per_cm2": {"Dy": 3.63, "Sm": 3.63}, "method": "Learned potentials made this structure. NEP89 quenched the two films, and PET-MAD relaxed them, and then, with every mass set to 25 u, melted the middle of the stack at 5000 K, held it at 3200 K for 4.5 ps, cooled it to 1400 K in 9 ps and then to 100 K, and relaxed it. r²SCAN in our DFT code at 500 eV (PAW, Γ point, dipole correction) then relaxed it for up to 12 steps, towards 0.12 eV/Å. Atoms tagged 0 stayed where the potentials put them, and those tagged 2 moved as one body. The undoped stacks' and crystalline oxides' values were calculated beforehand in our DFT code, with the same PAW files. A threshold shift is the vacuum step of a blank, which is the same stack with a layer of HfO₂, less this stack's. The learned potential is poor for open 4f shells, so it melted Y in place of Dy, and only the DFT relaxation tells the two apart. There Dy is trivalent, with its 4f electrons held in the core, so their levels are left out of the gap. The learned potential is poor for open 4f shells, so it melted Y in place of Sm, and only the DFT relaxation tells the two apart. There Sm is trivalent, with its 4f electrons held in the core, so their levels are left out of the gap.", "check_against_measurements": "This method missed its check: for six elements, differences between mean shifts were 0.32 V off, where 0.25 was allowed and predicting no change gives 0.44. That supports a large change's direction, and not its size. The other quantities are unchecked. Measured with Dy alone, in other stacks: about −0.25 V from a 1 nm cap, of which an unknown share reached the interface (Van Elshocht et al., Journal of Vacuum Science and Technology B 27, 209, 2009). No measured shift was compared for Sm.", "limits": "There is no silicon channel, gate metal or fixed charge, and the layer was put at the interface by hand. The potentials have no explicit long-range electrostatics. PET-MAD's energies favour large dipoles more than r²SCAN's do, so it probably exaggerates differences between layers. The slab's free faces can set its gap. The melt's height is fixed by an assumed volume for each oxide, which the added thickness mostly repeats.", "note": "This is one small glass. Its step scatters from glass to glass by 0.6 to 1.2 V, depending on the layer, so only the mean of many is a prediction. A state's shares are as our DFT code divides it among the atoms, and another division would give other shares.", "caution": "Some of these results are doubtful; see the notes after them.", "zero_of_the_shifts": "The blank only adds HfO₂ to HfO₂, which should shift nothing, yet its vacuum step lies 0.26 ± 0.05 V from that of the stack with no layer, for an unknown cause. So the zero of these shifts is unsure by about that much, and those from the blank were mostly more negative than the measured ones.", "threshold_shift_of_all_cells_V": {"mean": -0.524, "standard_error": 0.077, "cells": 128, "mean_from_the_stack_with_no_layer": -0.259}, "r2SCAN": {"vacuum_step_hafnia_less_silica_eV": -1.675, "slab_gap_eV": 3.928, "highest_filled_state_shares": {"O": 0.94, "Si": 0.01, "Hf": 0.04, "Dy": 0.01, "Sm": 0.0}, "lowest_empty_state_shares": {"O": 0.4, "Si": 0.0, "Hf": 0.6, "Dy": 0.0, "Sm": 0.0}, "threshold_shift_V": 0.699, "largest_force_left_eV_per_angstrom": 0.09, "dopants": {"Dy": {"effective_coordination_number": 5.48, "oxygen_bond_angstrom": 2.273, "share_of_its_oxygens_on_Si": 0.5, "share_of_its_oxygens_on_Hf": 0.6}, "Sm": {"effective_coordination_number": 5.39, "oxygen_bond_angstrom": 2.318, "share_of_its_oxygens_on_Si": 0.35, "share_of_its_oxygens_on_Hf": 0.75}}, "Si_O_Si_bridges": 41, "oxygens_on_one_Si": 14, "O_O_bonds": 0}, "structure_from_the_learned_potentials": {"cell_angstrom": [10.5, 10.5, 29.0], "elements": "O O O O O O Si O Si Si Si O O O O O Si Si Si O O O O O O Si Si Si O O O Si O O O O Si O O O O Si O O O O Si Si O O Si Si O O Si O O O O O Si Si Si Si O O O Si O O O Si O O Hf O O Hf O Hf O O O Hf O Hf O O O O Hf O Hf Hf Hf Hf O O O O O O Hf O O O Hf O Hf O O O O Hf O O Hf Hf O O O Hf O O Hf O Hf O O O Hf Hf O O O Hf Hf O O O O Hf O O O O Dy O O O Sm O O O Sm O Dy O Dy Sm Dy Sm O O", "tags": "10111001101101000101001001100010000101111001000010001111001111100101010121112212222122111221211121121122211112112222121221122112211122122111222111111111111111111111", "positions_angstrom": [[8.196, 2.745, 9.712], [5.072, 6.774, 6.352], [5.813, 5.691, 9.62], [9.923, 2.936, 11.673], [1.996, 8.459, 11.262], [7.881, 7.636, 6.015], [1.552, 8.604, 6.357], [6.268, 7.367, 13.006], [4.247, 5.205, 9.683], [4.148, 9.952, 6.19], [6.843, 0.669, 11.396], [5.405, 8.132, 10.489], [2.979, 3.093, 6.259], [3.473, 2.015, 12.518], [3.766, 5.393, 8.082], [9.77, 1.144, 8.446], [4.413, 2.364, 6.49], [5.514, 8.421, 12.092], [8.202, 1.289, 8.85], [4.086, 3.691, 10.314], [1.189, 4.68, 7.841], [5.832, 3.13, 6.182], [3.479, 8.171, 16.46], [2.469, 7.542, 7.222], [9.342, 5.638, 5.294], [2.902, 7.202, 11.889], [3.239, 6.553, 16.449], [9.357, 4.074, 5.74], [6.7, 7.83, 8.206], [0.802, 9.751, 7.221], [1.071, 6.863, 9.475], [0.252, 5.694, 8.702], [4.373, 0.968, 5.642], [9.897, 6.681, 7.701], [2.63, 5.498, 5.759], [7.79, 7.297, 10.544], [3.447, 0.871, 8.644], [8.084, 0.926, 12.365], [0.426, 9.634, 9.684], [5.862, 1.963, 11.276], [10.4, 8.672, 16.474], [7.42, 2.819, 6.462], [1.883, 1.278, 8.46], [0.606, 0.669, 13.141], [0.444, 3.66, 5.652], [4.423, 2.023, 8.079], [1.805, 4.212, 6.384], [0.62, 0.262, 8.46], [5.974, 9.978, 12.122], [3.784, 10.035, 7.782], [9.432, 7.019, 6.161], [6.34, 7.835, 6.629], [3.495, 6.216, 10.736], [9.964, 4.717, 9.647], [6.436, 7.199, 9.676], [2.059, 6.401, 12.961], [8.34, 2.939, 5.054], [7.462, 1.465, 7.396], [9.791, 3.484, 16.638], [3.707, 0.912, 10.244], [4.256, 2.244, 11.141], [8.717, 6.66, 11.714], [9.948, 4.064, 15.098], [3.541, 6.37, 6.807], [8.438, 3.956, 7.138], [7.42, 0.283, 9.863], [2.795, 9.296, 5.484], [9.072, 3.796, 10.629], [5.598, 9.187, 6.064], [10.09, 7.542, 11.385], [0.24, 7.899, 5.618], [0.679, 8.167, 10.352], [7.796, 3.168, 21.928], [6.667, 10.438, 17.767], [2.778, 6.652, 19.819], [3.114, 0.468, 15.065], [7.795, 10.169, 21.928], [3.957, 1.415, 22.425], [3.536, 2.977, 17.843], [1.291, 6.664, 23.52], [7.839, 1.417, 23.885], [10.323, 6.666, 22.126], [10.322, 3.165, 22.128], [7.596, 3.042, 19.89], [2.586, 4.914, 23.896], [1.292, 3.164, 23.52], [4.455, 5.694, 15.78], [3.646, 8.408, 20.237], [9.02, 1.492, 20.304], [7.839, 4.916, 23.883], [6.546, 3.163, 23.514], [9.119, 8.44, 20.274], [9.209, 4.915, 22.412], [2.574, 3.085, 19.674], [7.66, 2.766, 16.131], [7.729, 10.238, 19.734], [0.145, 1.414, 23.941], [8.506, 1.127, 15.244], [0.715, 3.302, 14.471], [5.399, 1.413, 23.946], [5.715, 2.462, 16.555], [8.12, 2.424, 18.049], [1.292, 10.163, 23.521], [0.145, 4.915, 23.942], [2.545, 6.668, 21.939], [8.538, 4.884, 20.138], [1.959, 9.678, 16.191], [8.996, 6.906, 18.146], [5.257, 1.526, 18.341], [10.322, 10.164, 22.129], [0.961, 6.783, 19.157], [5.842, 3.551, 19.062], [5.07, 10.164, 22.133], [6.546, 6.663, 23.514], [2.586, 1.417, 23.897], [5.398, 8.413, 23.946], [5.342, 4.71, 17.461], [9.209, 1.414, 22.413], [1.445, 1.319, 19.703], [2.544, 3.169, 21.937], [7.796, 6.668, 21.927], [7.72, 6.772, 19.695], [3.596, 6.13, 18.03], [2.587, 8.416, 23.894], [3.958, 8.414, 22.423], [9.24, 10.198, 18.31], [10.324, 8.456, 18.537], [5.399, 4.914, 23.945], [7.838, 8.416, 23.882], [1.626, 9.319, 18.423], [2.782, 10.308, 19.743], [9.589, 1.813, 13.255], [0.144, 8.413, 23.942], [5.07, 3.164, 22.133], [6.971, 4.734, 16.264], [6.546, 10.163, 23.515], [9.21, 8.414, 22.412], [3.485, 4.856, 20.328], [1.576, 8.953, 14.415], [6.618, 8.541, 19.656], [5.07, 6.663, 22.131], [3.957, 4.914, 22.424], [2.544, 10.17, 21.938], [6.196, 6.258, 18.469], [3.908, 1.508, 20.219], [1.154, 1.044, 16.689], [0.515, 7.118, 14.217], [8.809, 6.896, 13.328], [6.454, 1.262, 19.999], [8.436, 5.045, 11.529], [5.455, 8.528, 17.727], [6.91, 8.165, 16.055], [1.718, 6.137, 16.14], [4.035, 10.405, 18.139], [0.042, 5.397, 17.617], [8.607, 3.539, 14.334], [2.561, 10.451, 12.916], [9.806, 5.643, 15.395], [2.452, 2.364, 15.636], [8.36, 9.767, 16.273], [10.324, 1.811, 18.299], [7.132, 6.463, 14.749], [0.917, 3.774, 18.824], [3.946, 8.308, 12.592]]}, "structure_after_r2SCAN": {"cell_angstrom": [10.5, 10.5, 29.0], "elements": "O O O O O O Si O Si Si Si O O O O O Si Si Si O O O O O O Si Si Si O O O Si O O O O Si O O O O Si O O O O Si Si O O Si Si O O Si O O O O O Si Si Si Si O O O Si O O O Si O O Hf O O Hf O Hf O O O Hf O Hf O O O O Hf O Hf Hf Hf Hf O O O O O O Hf O O O Hf O Hf O O O O Hf O O Hf Hf O O O Hf O O Hf O Hf O O O Hf Hf O O O Hf Hf O O O O Hf O O O O Dy O O O Sm O O O Sm O Dy O Dy Sm Dy Sm O O", "tags": "10111001101101000101001001100010000101111001000010001111001111100101010121112212222122111221211121121122211112112222121221122112211122122111222111111111111111111111", "positions_angstrom": [[8.151, 2.744, 9.715], [5.072, 6.774, 6.352], [5.929, 5.619, 9.55], [10.033, 2.895, 11.479], [2.165, 8.382, 11.127], [7.881, 7.636, 6.015], [1.552, 8.604, 6.357], [6.406, 7.092, 12.636], [4.357, 5.154, 9.619], [4.148, 9.952, 6.19], [6.904, 0.554, 11.328], [5.478, 8.102, 10.369], [2.979, 3.093, 6.259], [3.571, 2.112, 12.55], [3.766, 5.393, 8.082], [9.77, 1.144, 8.446], [4.413, 2.364, 6.49], [5.622, 8.288, 11.972], [8.202, 1.289, 8.85], [4.221, 3.65, 10.275], [1.189, 4.68, 7.841], [5.832, 3.13, 6.182], [3.741, 7.89, 15.843], [2.469, 7.542, 7.222], [9.342, 5.638, 5.294], [3.018, 7.103, 11.797], [3.499, 6.283, 15.904], [9.357, 4.074, 5.74], [6.7, 7.83, 8.206], [0.802, 9.751, 7.221], [1.119, 6.827, 9.453], [0.252, 5.694, 8.702], [4.373, 0.968, 5.642], [9.897, 6.681, 7.701], [2.63, 5.498, 5.759], [7.943, 7.258, 10.396], [3.447, 0.871, 8.644], [8.235, 0.771, 12.154], [0.493, 9.618, 9.67], [5.911, 1.848, 11.306], [10.65, 8.264, 15.978], [7.42, 2.819, 6.462], [1.883, 1.278, 8.46], [0.847, 0.446, 12.468], [0.444, 3.66, 5.652], [4.423, 2.023, 8.079], [1.805, 4.212, 6.384], [0.62, 0.262, 8.46], [6.07, 9.851, 12.092], [3.784, 10.035, 7.782], [9.432, 7.019, 6.161], [6.34, 7.835, 6.629], [3.627, 6.158, 10.65], [9.861, 4.768, 9.591], [6.528, 7.134, 9.629], [2.178, 6.27, 12.825], [8.34, 2.939, 5.054], [7.462, 1.465, 7.396], [10.039, 3.18, 16.182], [3.71, 0.914, 10.268], [4.34, 2.25, 11.143], [8.778, 6.72, 11.685], [10.165, 3.779, 14.653], [3.541, 6.37, 6.807], [8.438, 3.956, 7.138], [7.385, 0.224, 9.764], [2.795, 9.296, 5.484], [9.068, 3.806, 10.609], [5.598, 9.187, 6.064], [10.205, 7.549, 11.378], [0.24, 7.899, 5.618], [0.772, 8.151, 10.314], [8.159, 2.898, 21.405], [6.955, 10.075, 17.36], [3.078, 6.39, 19.326], [3.563, 0.254, 14.573], [8.158, 9.899, 21.406], [4.32, 1.144, 21.903], [3.898, 2.877, 17.347], [1.655, 6.393, 22.998], [8.202, 1.146, 23.363], [10.687, 6.395, 21.604], [10.686, 2.895, 21.606], [7.966, 2.736, 19.372], [2.949, 4.644, 23.374], [1.655, 2.893, 22.998], [4.7, 5.343, 15.294], [3.977, 8.142, 19.684], [9.385, 1.207, 19.79], [8.202, 4.646, 23.361], [6.909, 2.893, 22.992], [9.495, 8.206, 19.778], [9.572, 4.644, 21.89], [2.898, 2.818, 19.16], [7.896, 2.41, 15.683], [8.083, 9.961, 19.224], [0.509, 1.144, 23.418], [8.912, 0.828, 14.833], [0.898, 2.975, 14.005], [5.762, 1.143, 23.424], [6.0, 1.908, 15.996], [8.416, 2.018, 17.56], [1.655, 9.893, 22.998], [0.508, 4.645, 23.42], [2.908, 6.397, 21.416], [8.918, 4.6, 19.592], [2.423, 9.581, 15.73], [9.202, 6.714, 17.654], [5.621, 1.183, 17.847], [10.685, 9.893, 21.607], [1.262, 6.571, 18.723], [6.19, 3.178, 18.56], [5.433, 9.894, 21.611], [6.909, 6.393, 22.992], [2.95, 1.147, 23.375], [5.762, 8.143, 23.423], [5.502, 4.438, 17.162], [9.572, 1.144, 21.891], [1.768, 1.055, 19.173], [2.907, 2.898, 21.415], [8.16, 6.398, 21.405], [8.021, 6.5, 19.241], [3.914, 5.996, 17.515], [2.95, 8.146, 23.372], [4.321, 8.143, 21.901], [9.558, 9.924, 17.747], [10.63, 8.205, 18.012], [5.762, 4.644, 23.423], [8.201, 8.145, 23.36], [1.907, 9.117, 17.887], [3.071, 10.062, 19.231], [9.878, 1.55, 12.925], [0.508, 8.142, 23.42], [5.433, 2.894, 21.611], [7.153, 4.328, 16.024], [6.909, 9.892, 22.993], [9.573, 8.144, 21.89], [3.847, 4.597, 19.779], [1.775, 8.943, 14.016], [6.967, 8.258, 19.291], [5.434, 6.393, 21.609], [4.32, 4.643, 21.902], [2.907, 9.9, 21.416], [6.409, 5.922, 18.21], [4.241, 1.223, 19.689], [1.603, 0.928, 16.117], [0.614, 7.085, 14.021], [8.882, 7.093, 13.28], [6.806, 0.967, 19.547], [8.521, 5.066, 11.616], [5.624, 8.156, 17.403], [6.994, 7.731, 15.691], [1.97, 5.844, 15.716], [4.258, 10.17, 17.571], [0.261, 5.113, 17.2], [8.769, 3.291, 13.955], [2.818, 10.273, 12.513], [10.029, 5.351, 14.918], [2.909, 2.239, 14.892], [8.562, 9.324, 15.707], [10.671, 1.498, 17.696], [7.207, 5.984, 14.41], [1.219, 3.476, 18.388], [4.083, 8.167, 12.519]]}, "notes_on_the_results": {"known_limit": "Where our DFT code holds a lanthanide's 4f shell in the core, it uses pslibrary's PAW files with an added f projector. That projector was set by agreement with VASP, so a repeat in VASP isn't wholly independent. "}, "run_times": ["melt and quench of 2 cells with the learned potential PET-MAD, 64 runs (164 atoms): 3,714 to 6,602 s each on 4 vCPUs (AMD EPYC).", "r²SCAN relaxation in our DFT code, 128 runs (164 atoms): 125 to 1,239 s each on 16 vCPUs (AMD EPYC, Intel Xeon).", "HSE06 single point in our DFT code, 4 runs (164 atoms): 522 to 854 s each on 16 vCPUs (AMD EPYC, Intel Xeon)."]}